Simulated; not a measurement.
{"formula": "La6AuIn2", "space_group": "P-62m", "property": "electric field gradients and quadrupole couplings", "method": {"name": "r²SCAN", "program": "dft", "known_error": "These runs use the DFT code's usual PAW data, as the ground state did."}, "notes": ["The gradients are for atoms at rest. Vzz is the tensor's principal value of largest size. A coupling is the size of eQVzz/h, for the isotope's tabulated quadrupole moment Q (Stone, IAEA, INDC(NDS)-0833, 2021). A site's number counts its element's sites in the structure's order.", "Spin–orbit coupling is left out, which can move the gradients at and beside Au and In. In our tests it moved some heavy elements' by next to nothing, and Bi's in Bi₂Se₃ by over half.", "The remaining notes are on the crystal's structure and ground state.", "r²SCAN can give a metal moments that are too large, or that the real one lacks, and can choose the wrong order."], "caution": "Some of these results are doubtful; see the notes after them.", "values": {"sites": {"La1": {"Vzz_1e21_V_per_m2": 12.8, "asymmetry": 0.04, "isotope": "139La", "quadrupole_coupling_size_MHz": 63.7, "highest_NQR_line_MHz": 13.6}, "La2": {"Vzz_1e21_V_per_m2": 9.2, "asymmetry": 0.91, "isotope": "139La", "quadrupole_coupling_size_MHz": 45.8, "highest_NQR_line_MHz": 8.96}, "Au": {"Vzz_1e21_V_per_m2": 31.4, "asymmetry": 0.07, "Vzz_axis": "along c", "isotope": "197Au", "quadrupole_coupling_size_MHz": 415, "highest_NQR_line_MHz": 208}, "In": {"Vzz_1e21_V_per_m2": 16.5, "asymmetry": 0.09, "isotope": "115In", "quadrupole_coupling_size_MHz": 307, "highest_NQR_line_MHz": 51.2}}}, "structure": {"cell": {"a": 9.252, "c": 3.976}, "sites": [["La", "3f", 0.4016, 0, 0], ["La", "3g", 0.7453, 0, 0.5], ["Au", "1a", 0, 0, 0], ["In", "2d", "1/3", "2/3", 0.5]], "relaxed_in": "r²SCAN", "starting_structure": "a calculated one from the Alexandria database"}, "ground_state": {"method": "r²SCAN", "program": "dft", "energy_above_hull_meV_per_atom": 31, "magnetic_order": "ferrimagnetic", "kind_of_order_is_decided_in_this_method": false}, "notes_on_the_results": {"notes": ["By Löwdin's projections in the DFT code, Au's d orbitals hold 9.49 electrons, and dxy + dx²−y² − (dxz + dyz)/2 − dz² is 0.00, with z along the axis of Vzz. These counts move charge from anions to cations, so they compare only between sites with like neighbours, and to about 0.03 electron. A positive imbalance makes Vzz more positive, but uneven p orbitals, which aren't counted, often outweigh it.", "The gradient at Au is less sure than the known error says. Those of linear gold(I) were 11 to 38% too small, and those of square-planar gold(III) up to 1.9 mm/s off, most of all where the measured one is near zero.", "At La1, La2 and In, a coarser mesh of k-points may change the gradient by up to a quarter, or by 0.04 × 10²¹ V/m² where it is small.", "The gradients are those of the magnetic state, whose order, uneven filling of the orbitals or slight distortion can give a site a gradient or an asymmetry that the structure's symmetry forbids. Where it makes a site's atoms differ, the largest is given. Vzz runs from +11.1 to +12.8 at La1. An NQR line leaves out the hyperfine field of that order, which would split it.", "Where the asymmetry is near 1, Vzz's sign and axis say little.", "The remaining notes are on the crystal's structure and ground state.", "The magnetic order is undecided, since the lowest states are too close to rank with confidence.", "In its magnetic order, a distortion shifts atoms by up to 0.04 Å, which is averaged out in the structure that is given."]}, "run_times": {"this_property": ["r²SCAN single point with electric field gradients (9 atoms, 1,440 k-points, spin-polarised): 16 min on 16 vCPUs (Intel Xeon).", "r²SCAN single point with electric field gradients on a coarser k-mesh as a check (9 atoms, 660 k-points, spin-polarised): 8.3 min on 16 vCPUs (Intel Xeon).", "r²SCAN single point (9 atoms, 432 k-points, spin-polarised): 2.2 min on 16 vCPUs (AMD EPYC).", "Together these used 7.0 vCPU-hours."]}}